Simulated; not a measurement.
{"material": "amorphous SiO₂/largely crystalline HfO₂ with an oxide layer of 75% Ge and 25% Dy", "family": "dipole layers between amorphous silica and largely crystalline hafnia", "design": {"dopant": "Dy", "codopant": "Ge", "share": 75}, "added_cations_1e14_per_cm2": {"Dy": 1.81, "Ge": 5.44}, "method": "Learned potentials made this structure. NEP89 quenched the two films, and PET-MAD relaxed them, and then, with every mass set to 25 u, melted the middle of the stack at 5000 K, held it at 3200 K for 4.5 ps, cooled it to 1400 K in 9 ps and then to 100 K, and relaxed it. r²SCAN in our DFT code at 500 eV (PAW, Γ point, dipole correction) then relaxed it for up to 12 steps, towards 0.12 eV/Å. Atoms tagged 0 stayed where the potentials put them, and those tagged 2 moved as one body. The undoped stacks' and crystalline oxides' values were calculated beforehand in our DFT code, with the same PAW files. A threshold shift is the vacuum step of a blank, which is the same stack with a layer of HfO₂, less this stack's. The learned potential is poor for open 4f shells, so it melted Y in place of Dy, and only the DFT relaxation tells the two apart. There Dy is trivalent, with its 4f electrons held in the core, so their levels are left out of the gap.", "check_against_measurements": "This method missed its check: for six elements, differences between mean shifts were 0.32 V off, where 0.25 was allowed and predicting no change gives 0.44. That supports a large change's direction, and not its size. The other quantities are unchecked. Measured with Dy alone, in other stacks: about −0.25 V from a 1 nm cap, of which an unknown share reached the interface (Van Elshocht et al., Journal of Vacuum Science and Technology B 27, 209, 2009). No measured shift was compared for Ge.", "limits": "There is no silicon channel, gate metal or fixed charge, and the layer was put at the interface by hand. The potentials have no explicit long-range electrostatics. PET-MAD's energies favour large dipoles more than r²SCAN's do, so it probably exaggerates differences between layers. The slab's free faces can set its gap. The melt's height is fixed by an assumed volume for each oxide, which the added thickness mostly repeats.", "note": "This is one small glass. Its step scatters from glass to glass by 0.6 to 1.2 V, depending on the layer, so only the mean of many is a prediction. A state's shares are as our DFT code divides it among the atoms, and another division would give other shares.", "caution": "Some of these results are doubtful; see the notes after them.", "zero_of_the_shifts": "The blank only adds HfO₂ to HfO₂, which should shift nothing, yet its vacuum step lies 0.26 ± 0.05 V from that of the stack with no layer, for an unknown cause. So the zero of these shifts is unsure by about that much, and those from the blank were mostly more negative than the measured ones. This layer's mean shift is negative from the blank and positive from the stack with no layer, so the calculation doesn't show which way it moves a threshold.", "threshold_shift_of_all_cells_V": {"mean": -0.14, "standard_error": 0.072, "cells": 127, "mean_from_the_stack_with_no_layer": 0.128}, "r2SCAN": {"vacuum_step_hafnia_less_silica_eV": -1.35, "slab_gap_eV": 4.371, "highest_filled_state_shares": {"O": 0.95, "Si": 0.01, "Hf": 0.04, "Ge": 0.0, "Dy": 0.0}, "lowest_empty_state_shares": {"O": 0.5, "Si": 0.02, "Hf": 0.36, "Ge": 0.1, "Dy": 0.02}, "threshold_shift_V": -0.277, "largest_force_left_eV_per_angstrom": 0.089, "dopants": {"Dy": {"effective_coordination_number": 6.02, "oxygen_bond_angstrom": 2.331, "share_of_its_oxygens_on_Si": 0.17, "share_of_its_oxygens_on_Hf": 1.0}, "Ge": {"effective_coordination_number": 4.25, "oxygen_bond_angstrom": 1.782, "share_of_its_oxygens_on_Si": 0.36, "share_of_its_oxygens_on_Hf": 0.55}}, "Si_O_Si_bridges": 42, "oxygens_on_one_Si": 12, "O_O_bonds": 0}, "structure_from_the_learned_potentials": {"cell_angstrom": [10.5, 10.5, 29.0], "elements": "O O O Si O Si Si Si O O O O O O Si O Si Si O O O O O O Si O Si O O Si Si Si O Si O O O Si Si O O O O O O O O Si O O O Si O Si O O O O O O Si O Si O Si O Si O Si O Si O O O O O O O Hf O O O O O O Hf Hf Hf O Hf O Hf O O Hf O O O O O O O O O O Hf O O Hf O O O O Hf O Hf Hf O O O O Hf O Hf O O Hf O O O Hf Hf O O Hf Hf Hf Hf O Hf Hf O O Hf O O O Ge O O O O O O O Ge Ge Dy Dy Ge Ge O O Ge O O O", "tags": "10100011111111100111100011000101010111110011101110101110000000100111000011211211212212221111122212121121122211221111222221211221111121222221222111111111111111111111111", "positions_angstrom": [[10.475, 4.714, 13.66], [4.009, 0.845, 5.652], [10.418, 1.301, 11.277], [4.506, 9.771, 5.767], [3.148, 3.468, 6.12], [2.521, 4.906, 6.716], [4.152, 4.845, 9.404], [9.431, 2.962, 9.051], [9.907, 8.185, 17.162], [5.141, 7.413, 13.023], [8.358, 2.911, 19.16], [0.18, 8.179, 12.371], [4.153, 6.129, 10.423], [8.964, 6.048, 12.011], [6.805, 4.269, 14.634], [4.399, 2.02, 8.012], [7.486, 9.611, 5.959], [3.96, 1.989, 9.65], [3.867, 1.398, 13.534], [5.746, 10.055, 12.333], [6.137, 5.048, 15.893], [7.993, 0.663, 5.817], [10.472, 0.589, 6.202], [8.596, 8.468, 5.544], [6.206, 0.259, 10.952], [6.759, 6.712, 11.037], [9.773, 7.464, 6.1], [3.448, 8.718, 5.056], [9.188, 4.302, 8.23], [1.202, 2.193, 10.718], [3.411, 1.947, 6.715], [7.468, 6.428, 12.453], [0.634, 7.739, 5.211], [8.877, 1.827, 11.495], [2.069, 1.305, 7.373], [1.429, 8.619, 10.087], [5.826, 9.716, 18.042], [10.118, 6.974, 11.408], [6.752, 5.934, 17.104], [7.753, 0.693, 11.233], [2.666, 6.396, 6.008], [0.243, 10.16, 8.598], [9.593, 7.751, 10.062], [2.516, 1.363, 10.166], [2.632, 5.613, 13.655], [9.349, 5.873, 6.028], [6.027, 9.735, 9.728], [1.563, 8.786, 11.718], [0.865, 5.903, 11.239], [8.902, 1.745, 8.096], [3.682, 3.511, 10.104], [9.834, 4.478, 6.741], [5.788, 4.907, 9.186], [9.577, 3.388, 14.066], [8.57, 2.981, 10.397], [1.863, 9.152, 6.896], [10.144, 7.732, 7.677], [6.03, 9.548, 5.186], [9.42, 3.087, 5.936], [0.948, 4.583, 6.89], [9.185, 1.55, 6.496], [3.348, 5.159, 8.073], [5.71, 6.387, 9.914], [7.209, 9.273, 7.522], [2.166, 7.961, 5.782], [0.042, 2.441, 14.855], [0.106, 8.568, 9.055], [7.691, 7.857, 13.217], [1.078, 0.036, 7.258], [4.611, 9.432, 7.365], [5.838, 8.989, 8.32], [5.655, 7.423, 8.708], [5.621, 7.685, 20.239], [3.616, 5.652, 17.791], [1.626, 4.264, 23.891], [5.92, 7.297, 17.247], [5.503, 2.419, 18.147], [4.065, 0.755, 23.941], [9.715, 1.397, 18.747], [8.326, 7.652, 19.507], [1.662, 2.518, 21.935], [0.825, 9.564, 18.686], [1.625, 0.764, 23.888], [6.878, 7.759, 23.892], [0.438, 1.101, 20.285], [5.503, 4.258, 22.418], [0.255, 4.261, 22.416], [8.171, 6.007, 23.516], [0.142, 4.459, 20.411], [6.503, 2.641, 19.759], [8.706, 10.08, 19.152], [1.556, 5.822, 19.826], [2.746, 1.91, 17.877], [4.068, 4.257, 23.942], [5.503, 0.756, 22.419], [9.316, 0.76, 23.944], [8.357, 5.928, 16.997], [1.664, 9.509, 21.934], [10.443, 0.848, 17.012], [9.319, 4.259, 23.942], [3.171, 0.57, 19.944], [0.433, 7.78, 20.271], [9.634, 2.512, 22.126], [5.453, 4.231, 20.395], [5.915, 2.935, 14.45], [8.169, 9.507, 23.517], [9.639, 9.512, 22.128], [4.386, 2.507, 22.128], [4.426, 0.786, 18.207], [4.604, 0.774, 16.14], [6.913, 6.01, 21.933], [9.637, 6.01, 22.123], [4.066, 6.951, 15.353], [2.891, 5.386, 15.981], [3.046, 7.301, 19.845], [1.264, 2.387, 16.422], [8.168, 2.509, 23.519], [4.388, 9.506, 22.126], [6.914, 9.504, 21.935], [6.878, 4.261, 23.889], [1.627, 7.758, 23.886], [4.838, 8.741, 16.384], [1.664, 6.006, 21.93], [6.831, 9.226, 19.701], [1.845, 10.256, 12.385], [4.388, 6.007, 22.126], [0.252, 0.763, 22.418], [5.952, 0.694, 20.194], [3.253, 9.062, 14.569], [2.862, 4.328, 19.895], [2.339, 9.213, 19.87], [2.001, 2.441, 19.731], [9.319, 7.757, 23.938], [6.557, 5.304, 18.601], [0.255, 7.758, 22.414], [5.506, 7.756, 22.419], [2.919, 6.006, 23.514], [2.918, 2.508, 23.517], [4.068, 7.756, 23.942], [4.708, 5.913, 19.461], [2.919, 9.506, 23.516], [6.911, 2.507, 21.936], [6.875, 0.758, 23.889], [10.318, 6.188, 16.523], [1.498, 7.092, 15.947], [8.779, 2.566, 12.916], [8.365, 3.969, 14.999], [1.364, 4.876, 12.574], [6.827, 5.209, 13.307], [2.765, 7.842, 12.167], [1.053, 4.545, 16.311], [1.845, 0.623, 15.273], [0.098, 5.959, 18.426], [3.238, 9.357, 17.691], [5.2, 1.459, 10.538], [4.468, 2.133, 15.033], [2.728, 0.129, 13.849], [8.727, 5.418, 19.547], [1.268, 9.361, 16.502], [3.512, 7.35, 13.657], [9.782, 8.563, 18.925], [1.605, 3.262, 11.908], [6.132, 9.284, 15.027], [6.198, 8.757, 13.398], [3.252, 3.323, 15.574], [0.523, 2.908, 9.415], [0.562, 2.9, 18.362]]}, "structure_after_r2SCAN": {"cell_angstrom": [10.5, 10.5, 29.0], "elements": "O O O Si O Si Si Si O O O O O O Si O Si Si O O O O O O Si O Si O O Si Si Si O Si O O O Si Si O O O O O O O O Si O O O Si O Si O O O O O O Si O Si O Si O Si O Si O Si O O O O O O O Hf O O O O O O Hf Hf Hf O Hf O Hf O O Hf O O O O O O O O O O Hf O O Hf O O O O Hf O Hf Hf O O O O Hf O Hf O O Hf O O O Hf Hf O O Hf Hf Hf Hf O Hf Hf O O Hf O O O Ge O O O O O O O Ge Ge Dy Dy Ge Ge O O Ge O O O", "tags": "10100011111111100111100011000101010111110011101110101110000000100111000011211211212212221111122212121121122211221111222221211221111121222221222111111111111111111111111", "positions_angstrom": [[10.35, 4.534, 13.653], [4.009, 0.845, 5.652], [10.374, 1.235, 11.239], [4.506, 9.771, 5.767], [3.148, 3.468, 6.12], [2.521, 4.906, 6.716], [4.134, 4.817, 9.408], [9.425, 2.957, 9.047], [9.598, 7.84, 17.203], [4.967, 7.314, 13.065], [8.004, 2.571, 19.163], [0.031, 8.064, 12.35], [4.103, 6.116, 10.401], [8.815, 5.962, 12.019], [6.622, 4.087, 14.601], [4.399, 2.02, 8.012], [7.486, 9.611, 5.959], [3.942, 1.955, 9.654], [3.71, 1.172, 13.628], [5.744, 9.935, 12.323], [5.935, 4.865, 15.844], [7.993, 0.663, 5.817], [10.472, 0.589, 6.202], [8.596, 8.468, 5.544], [6.16, 0.204, 10.97], [6.646, 6.73, 11.09], [9.773, 7.464, 6.1], [3.448, 8.718, 5.056], [9.188, 4.302, 8.23], [1.168, 2.12, 10.694], [3.411, 1.947, 6.715], [7.312, 6.295, 12.491], [0.634, 7.739, 5.211], [8.832, 1.757, 11.452], [2.069, 1.305, 7.373], [1.351, 8.558, 10.104], [5.487, 9.442, 18.113], [9.966, 6.874, 11.377], [6.501, 5.72, 17.101], [7.714, 0.63, 11.177], [2.666, 6.396, 6.008], [0.243, 10.16, 8.598], [9.51, 7.708, 10.035], [2.496, 1.311, 10.15], [2.47, 5.456, 13.653], [9.349, 5.873, 6.028], [5.974, 9.724, 9.721], [1.438, 8.658, 11.74], [0.694, 5.778, 11.22], [8.902, 1.745, 8.096], [3.661, 3.48, 10.1], [9.834, 4.478, 6.741], [5.771, 4.899, 9.207], [9.424, 3.236, 14.062], [8.567, 2.958, 10.396], [1.863, 9.152, 6.896], [10.144, 7.732, 7.677], [6.03, 9.548, 5.186], [9.42, 3.087, 5.936], [0.948, 4.583, 6.89], [9.185, 1.55, 6.496], [3.348, 5.159, 8.073], [5.659, 6.388, 9.913], [7.209, 9.273, 7.522], [2.166, 7.961, 5.782], [-0.197, 2.251, 14.9], [0.052, 8.557, 9.062], [7.509, 7.668, 13.357], [1.078, 0.036, 7.258], [4.611, 9.432, 7.365], [5.838, 8.989, 8.32], [5.655, 7.423, 8.708], [5.244, 7.358, 20.27], [3.447, 5.428, 17.766], [1.25, 3.908, 23.939], [5.915, 7.193, 17.055], [5.154, 2.125, 18.243], [3.689, 0.399, 23.989], [9.373, 1.061, 18.735], [7.966, 7.301, 19.524], [1.285, 2.162, 21.982], [0.489, 9.22, 18.745], [1.249, 0.408, 23.935], [6.502, 7.403, 23.94], [0.049, 0.792, 20.303], [5.127, 3.902, 22.466], [-0.122, 3.905, 22.464], [7.795, 5.651, 23.564], [-0.184, 4.078, 20.443], [6.182, 2.265, 19.835], [8.372, 9.744, 19.176], [1.179, 5.52, 19.903], [2.422, 1.662, 17.964], [3.692, 3.901, 23.99], [5.126, 0.4, 22.467], [8.94, 0.404, 23.991], [8.113, 5.505, 17.144], [1.287, 9.153, 21.981], [10.185, 0.527, 17.026], [8.942, 3.903, 23.989], [2.785, 0.276, 20.016], [0.039, 7.423, 20.317], [9.258, 2.156, 22.174], [5.17, 3.88, 20.433], [5.777, 2.704, 14.501], [7.793, 9.151, 23.565], [9.263, 9.156, 22.176], [4.01, 2.151, 22.176], [4.071, 0.497, 18.3], [4.339, 0.552, 16.226], [6.537, 5.654, 21.98], [9.261, 5.654, 22.17], [3.847, 6.756, 15.39], [2.668, 5.163, 15.99], [2.671, 6.973, 19.884], [0.998, 2.118, 16.475], [7.792, 2.153, 23.566], [4.012, 9.15, 22.173], [6.538, 9.148, 21.982], [6.501, 3.905, 23.936], [1.251, 7.402, 23.933], [4.63, 8.559, 16.38], [1.288, 5.65, 21.977], [6.483, 8.862, 19.74], [1.712, 10.114, 12.422], [4.012, 5.651, 22.173], [-0.124, 0.407, 22.466], [5.575, 0.34, 20.259], [3.038, 8.86, 14.614], [2.538, 4.06, 19.89], [2.008, 8.903, 19.912], [1.598, 2.164, 19.782], [8.943, 7.401, 23.986], [6.156, 5.127, 18.583], [-0.122, 7.402, 22.461], [5.13, 7.4, 22.466], [2.542, 5.65, 23.562], [2.542, 2.152, 23.565], [3.692, 7.4, 23.99], [4.334, 5.542, 19.532], [2.543, 9.15, 23.564], [6.535, 2.151, 21.983], [6.498, 0.402, 23.936], [10.061, 5.87, 16.547], [1.227, 6.821, 15.998], [8.657, 2.436, 12.89], [8.205, 3.87, 14.957], [1.217, 4.758, 12.554], [6.645, 5.019, 13.253], [2.595, 7.67, 12.194], [0.854, 4.276, 16.375], [1.592, 0.379, 15.331], [-0.189, 5.614, 18.448], [2.931, 9.103, 17.734], [5.154, 1.418, 10.579], [4.307, 1.925, 15.117], [2.529, -0.058, 13.932], [8.388, 5.035, 19.442], [0.978, 9.086, 16.567], [3.339, 7.188, 13.694], [9.428, 8.216, 18.958], [1.564, 3.173, 11.894], [5.883, 9.227, 15.031], [6.048, 8.638, 13.438], [3.077, 3.11, 15.614], [0.514, 2.872, 9.402], [0.19, 2.595, 18.375]]}, "notes_on_the_results": {"known_limit": "Where our DFT code holds a lanthanide's 4f shell in the core, it uses pslibrary's PAW files with an added f projector. That projector was set by agreement with VASP, so a repeat in VASP isn't wholly independent. "}, "run_times": ["melt and quench of 2 cells with the learned potential PET-MAD, 64 runs (167 atoms): 2,056 to 4,812 s each on 4 vCPUs (AMD EPYC, Intel Xeon).", "r²SCAN relaxation in our DFT code, 127 runs (167 atoms): 103 to 2,742 s each on 16 vCPUs (AMD EPYC, Intel Xeon).", "HSE06 single point in our DFT code, 4 runs (167 atoms): 572 to 2,752 s each on 16 vCPUs (AMD EPYC, Intel Xeon)."]}